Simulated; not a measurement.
{"formula": "La2CoO4", "space_group": "I4/mmm", "property": "lattice thermal conductivity", "of": {"temperature_K": 300}, "method": {"name": "harmonic phonons by finite displacements in r²SCAN+U", "program": "Our DFT code for the forces and phonopy 4.13 for the interpolation, with our own scripts for the force constants and sums", "known_error": "In our tests of r²SCAN, 11 of 136 crystals with a measured structure had an imaginary mode, and in 7 crystals whose lowest mode was at 20i to 73i cm⁻¹, VASP's lay within 9 cm⁻¹ of it."}, "notes": ["Its magnetic state has less symmetry than its space group, as has any distortion that comes with it, which can split modes, and where it makes two kinds of one named point, the softer is listed.", "Wavevectors q are in the reciprocal axes of the conventional cell.", "The remaining notes are on the crystal's structure and ground state.", "A real form can lie above another if it is made at high pressure or temperature. DFT can also misrank two forms, as r²SCAN puts rutile above anatase, and hcp Co above bcc.", "In our tests on oxides, the gap in r²SCAN with a U missed measured ones by 0.5 eV on average, and was about as often too wide as too narrow.", "r²SCAN+U can choose the wrong magnetic order, or give one to a crystal that really has none."], "caution": "Some of these results are doubtful; see the notes after them.", "values": {"conductivity_W_per_m_K": null}, "structure": {"cell": {"a": 3.885, "c": 12.712}, "sites": [["La", "4e", 0, 0, 0.3623], ["Co", "2a", 0, 0, 0], ["O", "4c", 0, 0.5, 0], ["O", "4e", 0, 0, 0.1811]], "relaxed_in": "r²SCAN+U (U = 2.3 eV on Co)", "starting_structure": "a calculated one from the Materials Project"}, "ground_state": {"method": "r²SCAN+U", "program": "our DFT code", "energy_above_hull_meV_per_atom": 26, "magnetic_order": "antiferromagnetic"}, "notes_on_the_results": {"notes": ["No conductivity was calculated, since the Boltzmann equation needs every phonon to be real.", "There are imaginary modes at 4 of the 8 wavevectors that were calculated. The lowest calculated mode is 123i cm⁻¹ at q = (1/2, 1/2, 0). It has 85% of its kinetic energy on O and 15% on La, and moves the atoms mostly perpendicular to c. O moves furthest. So the crystal would distort at 0 K, unless zero-point motion prevents it. Heat can make such a structure stable, which harmonic phonons can't show.", "The remaining notes are on the crystal's structure and ground state.", "Another structure of this formula, one from the Materials Project in space group Cmce, lies 13 meV per atom below the crystal."]}, "run_times": {"this_property": ["Our DFT code, r²SCAN+U single point, 52 runs (spin-polarised): from 30 s (14 atoms, 128 k-points) to 2.0 min (28 atoms, 64 k-points) on 16 vCPUs, summing to 57 min.", "Our DFT code, PBEsol+U single point, 5 runs (14 atoms, spin-polarised): from 8 s (36 k-points, light settings) to 23 s (200 k-points) on 4 vCPUs (AMD EPYC), summing to 63 s.", "Our DFT code, PBEsol+U search for the lowest filling of the orbitals, 2 runs (14 atoms, 3×3×3 k-mesh, spin-polarised, light settings): 7 to 26 s each on 4 vCPUs (AMD EPYC).", "Our DFT code, PBEsol+U relaxation (14 atoms, 75 k-points, spin-polarised, 6 steps): 11 s on 16 vCPUs (AMD EPYC).", "Our DFT code, PBEsol+U single point with band energies (14 atoms, 200 k-points, bands at 133 k-points, spin-polarised): 20 s on 16 vCPUs (AMD EPYC).", "Our DFT code, PBEsol+U single point with band energies (14 atoms, 200 k-points, bands at 21 k-points, spin-polarised): 29 s on 4 vCPUs (AMD EPYC).", "Our DFT code, PBEsol+U DFPT permittivity and Born charges with their ground state (14 atoms, 120 k-points, further k-points of its own for the field's response, spin-polarised): 59 s on 16 vCPUs (AMD EPYC).", "phonopy, phonon spectrum and thermal properties from given force constants (7 atoms): 2 s on 4 vCPUs (AMD EPYC).", "phonopy, phonon density of states from given force constants (7 atoms): 3 s on 4 vCPUs (AMD EPYC).", "Together these used 16 vCPU-hours."]}}